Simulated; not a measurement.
{"formula": "MgHgSn2P4", "space_group": "I-4", "property": "large polarons", "method": {"name": "r²SCAN+rVV10, by Fröhlich's model and Feynman's solution of it, from the band masses, the Born charges and the vibrations at Γ, with the response to a field in r²SCAN", "program": "dft", "known_error": "In our tests on six simple semiconductors and halides, the electrons' coupling lay within 20% of the value that follows from measurements in five (listed by Devreese, arXiv:cond-mat/0004497) and was half of it in CuCl (whose measured phonon we took from memory), and holes, edges of d or f bands and compounds of Pb, Bi or Po weren't tested."}, "notes": ["Spin–orbit coupling is left out. Where an edge is made of the levels of Hg or Sn, other than s levels, it can change that carrier's mass severalfold, and the other values change with the mass.", "Masses are in electron masses, at the polar phonons' energy from each band edge, and α is the Fröhlich coupling. The model leaves out short-range forces, which can trap a carrier whatever its α.", "The remaining notes are on the crystal's structure and ground state.", "Without spin–orbit coupling, a narrow gap in r²SCAN+rVV10 of a compound of Sb, Te, Hg or Tl can be too wide as well as too narrow."], "caution": "Some of these results are doubtful; see the notes after them.", "values": {"electron_frohlich_coupling": 0.152, "electron_polaron_binding_meV": 4.8, "electron_polaron_mass_m_e": 0.098, "hole_frohlich_coupling": 0.387, "hole_polaron_binding_meV": 12, "hole_polaron_mass_m_e": 0.55, "mean_longitudinal_polar_phonon_meV": 32}, "structure": {"cell": {"a": 5.889, "c": 11.505}, "sites": [["Mg", "2a", 0, 0, 0], ["Hg", "2c", 0, 0.5, 0.25], ["Sn", "2b", 0, 0, 0.5], ["Sn", "2d", 0, 0.5, 0.75], ["P", "8g", 0.2457, 0.2527, 0.6237]], "relaxed_in": "r²SCAN+rVV10", "starting_structure": "a calculated one from the Open Quantum Materials Database"}, "ground_state": {"method": "r²SCAN+rVV10", "program": "dft", "energy_above_hull_meV_per_atom": 43, "magnetic_order": "none"}, "notes_on_the_results": {"notes": ["ε∞ is 10.48 and ε₀ is 13.8, and 1/ε∞ − 1/ε₀, as a mean over directions, is 0.0228. The longitudinal polar modes that screen most lie between 7 and 47 meV. One mean stands for them only roughly.", "Electrons, at Γ: the conductivity mass is 0.096, and α uses ⟨√m⟩² = 0.092. Summed over the polar modes, α is 0.15, and with a mean phonon of 32 meV the length √(ħ/2mω) is 36.1 Å. The polaron is bound by 4.8 meV, and its mass is 0.098.", "Holes, at Γ: the conductivity mass is 0.51, and α uses ⟨√m⟩² = 0.60, over 3 bands. Summed over the polar modes, α is 0.39, and with a mean phonon of 32 meV the length √(ħ/2mω) is 14.2 Å. The polaron is bound by 12.2 meV, and its mass is 0.55. With the band's anisotropy, the coupling adds to the polaron's mass, to first order, as α = 0.48 would in a round band. By direction and band, the masses run from about 0.075 to 2.9 or more, so one mass stands for them only roughly.", "Each band within 0.12 eV of an edge is calculated out to 0.4 Å⁻¹ from it, and interpolated smoothly between the calculated directions. The conductivity mass is from the carriers' mean squared speed in those bands, by Boltzmann's weights. Their kT is set to two fifths of the phonons' energy, so that a parabolic band's current would be carried at that energy.", "For the coupling and the range of masses, a band is taken as a parabola in each direction, which understates α and the polaron's mass where it flattens further out. Where it doesn't reach the phonons' energy, the parabola is fitted where it comes nearest to that, and is rough. In the coupling, a split-off band counts by its Boltzmann factor at 300 K, or is left out if it's over 0.04 eV away and flat in some direction. A polaron's mass is the conductivity mass times the factor that Feynman's whole solution gives for the ellipsoid that best fits its band.", "With so narrow a calculated gap, ε∞ and a light band's mass can be far off, and the polarons' values with them."]}, "run_times": {"this_property": ["r²SCAN+rVV10 finite-difference Γ-point phonons with their ground state (8 atoms, 128 k-points): 4.2 min on 16 vCPUs (Intel Xeon).", "r²SCAN DFPT permittivity and Born charges with their ground state (8 atoms, 128 k-points, 9×9×9 k-mesh for the density and further k-points of its own for the field's response): 1.8 min on 16 vCPUs (Intel Xeon).", "r²SCAN+rVV10 single point with band energies, 2 runs (8 atoms, 128 k-points): 14 s (bands at 49 k-points) and 54 s (bands at 169 k-points) on 4 vCPUs.", "Together these used 1.7 vCPU-hours."]}}